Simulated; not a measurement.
{"formula": "MgNiIn", "space_group": "Pnma", "property": "orbital make-up of the electronic states", "method": {"name": "r²SCAN, with Löwdin's projections of the states", "program": "our DFT code", "known_error": "In our tests on 61 crystals, our DFT code and VASP agreed within 0.05 eV on a centre and 1 point on a share nine times in ten, but another choice of orbitals often changes a share by 10 to 60% of itself, and typically moves a centre by 0.1 eV, or by 0.3 for an early metal's d and 0.7 for a metal's p."}, "notes": ["Our DFT code projects the states on free atoms' orbitals, made orthogonal by Löwdin's method, and our own script averages over energy, so counts and shares are approximate.", "A shell's centre is the mean energy of the middle 80% of its filled states, over all its element's atoms, and its marks are the means around their 10% and 90% points. Its count includes its share of the bonds, so a formally empty shell has one too.", "Energies are from the Fermi level, and states are counted down to −12 eV, or −17 for In 5s and In 5p. A shell may have gaps between its marks, so its centre is a mean and needn't be a level. Weight in a distant band can pull a mark far out, and the centre too.", "Densities of states are of both spins, and are converged to about 5%, except beside narrow peaks and in dips. Those at the Fermi level are averaged over about 0.1 eV, so beside a steep edge they take in its tail.", "The rest of the states lies in shells that aren't named, such as most elements' outer s, or in no orbital, as between the atoms. Most metals' empty p shells aren't projected on, so their neighbours' counts and shares take in part of that weight.", "These states are calculated without spin–orbit coupling, which would split In 5p."], "values": {"filled_shells": {"Ni 3d": {"electrons_per_atom": 9.0, "centre_eV": -1.66, "lower_mark_eV": -2.7, "upper_mark_eV": -0.9}, "In 5s": {"electrons_per_atom": 1.5, "centre_eV": -5.75, "lower_mark_eV": -7.8, "upper_mark_eV": -2.4}, "In 5p": {"electrons_per_atom": 2.8, "centre_eV": -2.52, "lower_mark_eV": -5.5, "upper_mark_eV": -0.4}}, "states_at_the_fermi_level_per_eV_per_atom": 0.4, "mean_states_per_eV_per_atom_in_ranges_from_the_fermi_level": {"−1.5 to 0 eV": 1.13, "−0.3 to 0 eV": 0.51, "0 to 0.3 eV": 0.38, "0 to 1.5 eV": 0.34}, "shares_at_the_fermi_level_percent": {"In 5p": 43, "Ni 3d": 37, "In 5s": 5, "the rest": 15}, "states_at_the_fermi_level_per_eV_per_atom_of_its_element": {"Ni 3d": 0.44, "In 5s": 0.064, "In 5p": 0.52}}, "structure": {"cell": {"a": 8.451, "b": 4.336, "c": 6.156}, "sites": [["Mg", "4c", 0.1191, 0.25, 0.2269], ["Ni", "4c", 0.3926, 0.25, 0.9861], ["In", "4c", 0.152, 0.25, 0.7249]], "relaxed_in": "r²SCAN", "starting_structure": "a calculated one from the Open Quantum Materials Database"}, "ground_state": {"method": "r²SCAN", "program": "our DFT code", "energy_above_hull_meV_per_atom": 31, "magnetic_order": "none"}, "notes_on_the_results": {"notes": ["Within 1.5 eV of the Fermi level the density of states, per eV and atom and averaged over about 0.1 eV, is highest (2.43) at −1.45 eV. It stays above half of that from −2.43 to −1.02 eV, which reaches beyond those 1.5 eV. Within 1.5 eV of the Fermi level it is lowest (0.32) at +1.05 eV.", "The remaining notes are on the crystal's structure and ground state.", "The crystal lies 31 meV per atom above another structure of this formula, one from Alexandria in space group Fddd."]}, "run_times": {"this_property": ["Our DFT code, r²SCAN single point with density of states (12 atoms, 240 k-points, 1,320-point k-mesh for the density of states): 53 s on 16 vCPUs (Intel Xeon)."]}}